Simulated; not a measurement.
{"formula": "Ra3CoTa2O9", "space_group": "P-3m1", "property": "magnetic ground state among collinear orders", "method": {"name": "r²SCAN+U (U = 2.3 eV on Co)", "program": "dft", "known_error": "On oxides and halides with a U in our tests, it told rightly whether a magnet has a net moment or is an antiferromagnet in 158 of 184, missed measured ordered moments by 0.3 μB on average, and gave an order to 10 of 11 that really have none."}, "notes": ["The moments are spins alone, and a site's is that within a sphere whose radius is about 0.4 of its atom's shortest bond.", "The values with spin–orbit coupling rest on a further run, with no atom moved and the spins started along c. All the others leave it out.", "Nearly all the compounds of Ra from which the hull is built are copies of like elements' compounds, so a missing competing phase is likelier than usual.", "In our tests on oxides, the gap in r²SCAN with a U missed measured ones by 0.5 eV on average, and was about as often too wide as too narrow.", "The nearest spins form triangles, whose three spins can't all be opposed. So a non-collinear order, which this search leaves out, may be lower."], "caution": "Some of these results are doubtful; see the notes after them.", "values": {"magnetic_order": "antiferromagnetic", "kind_of_order_is_decided_in_this_method": false, "net_moment_μB_per_formula_unit": 0.0, "site_moments_μB": {"Co": [2.67, -2.67]}, "with_spin_orbit": {"sizes_of_spin_moments_μB": {"Co": 2.67}}, "without_it_on_the_same_k_points": {"sizes_of_spin_moments_μB": {"Co": 2.67}}, "list_of_orders": [{"order": "the ground state's order (spins opposed in 2/3 of the Co–Co pairs at 5.86 Å and none at 7.21 Å)", "energy_meV_per_magnetic_atom": -0.6}, {"order": "spins opposed in 2/3 of the Co–Co pairs at 5.86 Å and all at 7.21 Å", "energy_meV_per_magnetic_atom": -0.4}, {"order": "spins opposed in none of the Co–Co pairs at 5.86 Å and all at 7.21 Å", "energy_meV_per_magnetic_atom": -0.3}, {"order": "parallel spins", "energy_meV_per_magnetic_atom": 0}]}, "structure": {"cell": {"a": 5.859, "c": 7.212}, "sites": [["Ra", "1a", 0, 0, 0], ["Ra", "2d", "1/3", "2/3", 0.338], ["Co", "1b", 0, 0, 0.5], ["Ta", "2d", "1/3", "2/3", 0.8256], ["O", "3e", 0.5, 0, 0], ["O", "6i", 0.1741, 0.8259, 0.6783]], "relaxed_in": "r²SCAN+U (U = 2.3 eV on Co)", "starting_structure": "a guess, made by putting other elements into another crystal's structure, with its cell estimated from like compounds, by learned potentials and a fit to DFT's volumes"}, "ground_state": {"method": "r²SCAN+U", "program": "dft", "energy_above_hull_meV_per_atom": 0}, "notes_on_the_results": {"notes": ["By their coarse meshes of k-points, the list's energies can be several meV off.", "The lowest orders that were compared lie within 1 meV per magnetic atom of each other, so in this method the crystal would order only below about 10 K, if at all, unless other pairs of spins couple more strongly.", "The magnetic order is undecided, since the lowest states are too close to rank with confidence. One of them has a net moment of 3.0 μB per formula unit, and the values are for another. Spins are opposed in 2/3 of the Co–Co pairs at 5.86 Å and in none at 7.21 Å. The spins form alternating (100) layers, 5.1 Å apart.", "This is the lowest state found from five collinear starts. The list's distances and energies, per Co, are from rougher runs with fewer k-points, on the structure relaxed from parallel spins. With the full k-points, and relaxed only where that promised a gain, this state lies 0.3 meV per Co below parallel spins. Relaxing this order promised next to no gain, so its structure is the one to which the parallel start relaxed. The gap depends on the order: in r²SCAN+U and on the same k-points, another state, with a net moment of 3.0 μB per formula unit, has a gap that is 0.28 eV narrower. The list leaves out the state without moments, which lies at +2698.", "The electrons with a U may settle in several states, and this is the lowest that a search found in this cell."]}}